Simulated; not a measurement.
{"formula": "Ag2HgBr3Cl", "space_group": "Cm", "property": "relaxed structure and formation energy", "method": {"name": "r²SCAN+rVV10", "program": "dft"}, "notes": ["A learned potential took the relaxation's first steps, and DFT finished it. No distortion of lower symmetry was looked for, except any that an order of spins or orbitals brings, so the crystal may be unstable against one.", "The values with spin–orbit coupling rest on a further run, with no atom moved. All the others leave it out.", "The hull is built from a list of measured and predicted phases of these elements, in the same method. Most of those were relaxed by a learned potential and then loosely by DFT, which in a few left the potential's cell as it was.", "In our tests the cohesive energies of 22 transition metals missed by 0.4 eV per atom on average, and a compound carries its elements' errors in proportion.", "A label such as Ag1 counts that element's sites, in the structure's order.", "Our list of phases has no other structure of this formula, so none was compared.", "r²SCAN+rVV10 puts Cu's and Ag's filled d levels too high, so such a compound's gap is typically 1 to 2 eV too narrow, and can close."], "caution": "Some of these results are doubtful; see the notes after them.", "structure": {"cell": {"a": 13.982, "b": 4.215, "c": 6.859, "beta": 115.16}, "sites": [["Ag", "2a", 0, 0, 0], ["Ag", "2a", 0.2506, 0, 0.2409], ["Hg", "2a", 0.525, 0, 0.5512], ["Br", "2a", 0.3877, 0, 0.7144], ["Br", "2a", 0.6305, 0, 0.3166], ["Br", "2a", 0.8796, 0, 0.2244], ["Cl", "2a", 0.1368, 0, 0.8126]], "relaxed_in": "r²SCAN+rVV10", "before_relaxation": {"source": "a calculated one from the Open Quantum Materials Database", "space_group": "P1", "cell": {"a": 6.094, "b": 6.147, "c": 7.464, "alpha": 113.03, "beta": 113.62, "gamma": 91.07}, "sites": [["Ag", "1a", 0, 0, 0], ["Ag", "1a", 0.2627, 0.7514, 0.5071], ["Hg", "1a", 0.7587, 0.2473, 0.5026], ["Br", "1a", 0.1475, 0.6149, 0.771], ["Br", "1a", 0.3913, 0.3786, 0.2463], ["Br", "1a", 0.8609, 0.8563, 0.2479], ["Cl", "1a", 0.6346, 0.1214, 0.7495]]}}, "values": {"formation_energy_eV_per_atom": -0.524, "energy_above_hull_meV_per_atom": 25, "cohesive_energy_eV_per_atom": 2.36, "band_gap_eV": 1.1, "gap_is_direct": false, "least_direct_gap_eV": 1.12, "density_g_per_cm3": 6.28, "volume_Å3_per_atom": 26.14, "magnetic_order": "none", "formation_energy_with_spin_orbit_eV_per_atom": -0.517, "band_gap_with_spin_orbit_eV": 1.08, "least_direct_gap_with_spin_orbit_eV": 1.1, "dimensions_of_bonding": 3, "is_polar": true, "nearest_neighbours_Å": {"Hg–Br": 2.6, "Ag–Cl": 2.68, "Ag–Br": 2.72}, "neighbours": {"Ag1 and Ag2": "1 Cl at 2.68 to 2.72 Å, 5 Br at 2.72 to 3.02 Å and 1 Ag at 3.18 Å [AgClBr₅ octahedron, uneven bonds, angles 84 to 97°]", "Hg": "4 Br (2 at 2.60 and 2 at 3.12 Å) and 2 Cl at 2.78 Å", "Br1": "1 Hg at 2.60 Å and 3 Ag (2 at 2.85 and 1 at 2.99 Å)", "Br2": "1 Hg at 2.60 Å and 4 Ag (2 at 2.88 and 2 at 3.02 Å)", "Br3": "3 Ag (1 at 2.72 and 2 at 2.81 Å) and 2 Hg at 3.12 Å", "Cl": "2 Ag at 2.68 and 2.72 Å and 2 Hg at 2.78 Å"}, "shortest_distances_of_other_pairs_Å": {"Ag–Hg": 3.51}, "lowest_mixture_of_other_formulas": [{"formula": "HgBr2", "space_group": "Cmc2_1", "share_of_atoms": 0.429, "formation_energy_eV_per_atom": -0.542, "structure_is_from": "the Materials Project"}, {"formula": "AgBr", "space_group": "Fm-3m", "share_of_atoms": 0.286, "formation_energy_eV_per_atom": -0.436, "structure_is_from": "the Materials Project"}, {"formula": "AgCl", "space_group": "Fm-3m", "share_of_atoms": 0.286, "formation_energy_eV_per_atom": -0.673, "structure_is_from": "the Materials Project"}], "energy_above_that_mixture_meV_per_atom": 25}, "notes_on_the_results": {"notes": ["The crystal's relaxation moved far from the starting structure.", "The crystal's relaxation began in space group P1 with 7 atoms in the primitive cell, and ended within 0.03 Å of the higher symmetry of space group Cm.", "Through its 5 Br and 1 Cl, Ag1 shares a face with 1 Ag, edges with 2 Ag and 4 Hg, and corners with 6 Ag (Ag–Br–Ag 126 to 131°). Through its 5 Br and 1 Cl, Ag2 shares faces with 1 Ag and 1 Hg, edges with 2 Ag, and corners with 6 Ag (Ag–Br–Ag 126 to 131°) and 6 Hg. Through its 4 Br and 2 Cl, Hg shares a face with 1 Ag, edges with 4 Ag and 2 Hg, and corners with 6 Ag.", "The formation energy is relative to fcc Ag, solid Hg, solid Br₂ and Cl₂ molecules.", "No lower state came from starting with parallel or opposed spins.", "The band gap is indirect, from a point near k = (0.13, 0.13, 0.07) to Γ. At their nearest, the two edges' k-points lie 0.23 Å⁻¹ apart. The least direct gap lies at Γ. Here k is in the reciprocal axes of the conventional cell."], "on_the_method": {"known_error": "On compounds with a large volume per atom in our tests, it missed measured formation enthalpies by 0.06 eV per atom and volumes by 1.7% on average. Its competing phases and elements may have used any of our builds. Put on one zero, their energies agreed within 0.13 meV per atom in nine of ten, but about one magnetic run in fifty ended in another state."}}, "run_times": {"relaxation_and_ground_state": ["The learned potential PET-MAD, first guess at the structure, which DFT may not use (7 atoms): 11 s on 4 vCPUs (AMD EPYC).", "r²SCAN+rVV10 single point, 4 runs (7 atoms): from 9 s (45 k-points, light settings) to 14 s (48 k-points, spin-polarised) on 4 vCPUs (Intel Xeon), summing to 47 s.", "r²SCAN+rVV10 relaxation, 3 runs (7 atoms): from 13 s (60 k-points, 7 steps) to 17 s (48 k-points, 19 steps) on 16 vCPUs, summing to 44 s.", "r²SCAN+rVV10 single point with band energies (7 atoms, 60 k-points, bands at 185 k-points): 12 s on 16 vCPUs (Intel Xeon).", "r²SCAN+rVV10 single point with band energies, 2 runs (7 atoms, 60 k-points): 28 s (bands at 15 k-points) and 32 s (bands at 37 k-points) on 4 vCPUs (Intel Xeon).", "r²SCAN+rVV10+SOC single point with band energies (7 atoms, 45 k-points, bands at 14 k-points): 10 s on 16 vCPUs (Intel Xeon).", "Together these used 25 vCPU-minutes."]}}